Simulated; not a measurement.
{"formula": "Zr5Te4", "space_group": "I4/m", "property": "pair of antisites", "of": {"defect": "Te and Zr on each other's sites", "charge": 0}, "method": {"name": "r²SCAN supercell, relaxed in a fixed cell", "program": "dft", "known_error": "It wasn't checked against measurement; in seven tests a larger cell changed it by up to 0.34 eV, and may change it by more where the two atoms aren't neighbours or leave their sites."}, "notes": ["Two nearby atoms of unlike elements, from among Te and Zr, were exchanged in a supercell of 54 atoms that repeats every 10.9 Å, and all atoms were relaxed in the fixed cell.", "An element's sites are numbered in the order in which the structure lists them.", "The values leave out spin–orbit coupling."], "structure": {"cell": {"a": 10.86, "c": 3.882}, "sites": [["Zr", "2a", 0, 0, 0], ["Zr", "8h", 0.3092, 0.3691, 0], ["Te", "8h", 0.0529, 0.2795, 0]], "relaxed_in": "r²SCAN", "starting_structure": "a measured one from the Crystallography Open Database"}, "values": {"energy_to_exchange_two_nearby_atoms_eV": 3.82}, "ground_state": {"method": "r²SCAN", "program": "dft", "energy_above_hull_meV_per_atom": 0, "magnetic_order": "none"}, "notes_on_the_results": {"notes": ["The cheapest pair that stays exchanged is Te–Zr2 (2.95 Å), whose exchange takes 3.82 eV.", "The mean distance to the atoms that were nearest to each site goes from 2.97 to 3.24 Å with Zr on Te's site (5 Zr and 1 Te, which end at 2.77 to 4.02 Å) and from 3.01 to 3.37 Å with Te on Zr2's site (3 Zr and 4 Te, which end at 2.77 to 4.07 Å). The distances that shorten by 0.4 Å or more, to under 3.6 Å, are 1 Te–Zr from 3.55 to 2.94 Å, 1 Te–Zr from 3.88 to 2.94 Å, 1 Te–Zr from 3.99 to 2.97 Å, 1 Te–Zr from 3.88 to 3.06 Å and 1 Te–Zr from 3.99 to 3.37 Å. Besides, 1 Te and 1 Zr move by 1.3 Å.", "A learned potential (PET-OMat) gave DFT its first guesses, and found no other low minimum by pushing the atoms around this pair, leaving aside any in which it goes back. Also relaxed: Te–Zr1 (3.09 Å), 0.03 eV higher. Te–Zr2 (2.94 Å) doesn't count, since on relaxing one of the two atoms goes back to its own site."]}, "run_times": {"this_property": ["The learned potential PET-OMat, relaxations of a supercell with an antisite pair (54 atoms, 3 defect positions): 24 s on 16 vCPUs (Intel Xeon).", "r²SCAN relaxation in a fixed cell, 4 runs (54 atoms, 3×3×3 k-mesh): from 7.6 min (4 steps) to 40 min (19 steps) on 16 vCPUs (AMD EPYC), summing to 71 min.", "r²SCAN single point, 8 runs: from 12 s (9 atoms, 648 k-points) to 18 min (54 atoms, 3×3×3 k-mesh, spin-polarised) on 16 vCPUs, summing to 99 min.", "r²SCAN single point (9 atoms, 162 k-points): 9 s on 4 vCPUs (Intel Xeon).", "Together these used 46 vCPU-hours.", "Its runs, timed or not, include those on the perfect crystal."]}}